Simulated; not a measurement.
{"material": "amorphous SiO₂/largely crystalline HfO₂ with an oxide layer of 50% Ag and 50% Y, at 10.9×10¹⁴ cations/cm²", "family": "thinner and thicker dipole layers between amorphous silica and largely crystalline hafnia", "design": {"dopant": "Ag", "codopant": "Y", "share": 50, "cations": 12}, "added_cations_1e14_per_cm2": {"Ag": 5.44, "Y": 5.44}, "method": "Learned potentials made this structure. NEP89 quenched the two films, and PET-MAD relaxed them, and then, with every mass set to 25 u, melted the middle of the stack at 5000 K, held it at 3200 K for 4.5 ps, cooled it to 1400 K in 9 ps and then to 100 K, and relaxed it. r²SCAN at 500 eV (PAW, Γ point, dipole correction) then relaxed it for up to 12 steps, towards 0.12 eV/Å. Atoms tagged 0 stayed where the potentials put them, and those tagged 2 moved as one body. The undoped stacks' and crystalline oxides' values were calculated beforehand in the DFT code, with the same PAW files. A threshold shift is the vacuum step of a blank, which is the same stack with a layer of HfO₂, less this stack's. The blank's layer has as many cations as this one. What HSE06 adds to the blank is taken from a blank with eight. No cell was tested for whether bonds still join the silica to the hafnia.", "check_against_measurements": "At this dose the method failed its check. With La, Al and Y, mean shifts from the blank were 0.37 V off, where predicting no shift gives 0.29, though the three came out in the measured order. From the stack with no layer, which wasn't the check's zero, they were 0.20 V off. The measured values were interpolated or scaled from other doses, and the other elements and quantities are unchecked at this one. No measured shift was compared for Ag. Measured with Y alone, in other stacks: −0.14 V for 0.1 nm of its oxide, and −0.22 V for 0.7 nm (Zheng et al., IEEE Transactions on Electron Devices, 2022).", "limits": "There is no silicon channel, gate metal or fixed charge, and the layer was put at the interface by hand. The potentials have no explicit long-range electrostatics. PET-MAD's energies favour large dipoles more than r²SCAN's do, so it probably exaggerates differences between layers. The slab's free faces can set its gap. The melt's height is fixed by an assumed volume for each oxide, which the added thickness mostly repeats.", "note": "This is one small glass. Its step scatters from glass to glass by 0.6 to 1.2 V, depending on the layer, so only the mean of many is a prediction. A state's shares are as the DFT code divides it among the atoms, and another division would give other shares.", "zero_of_the_shifts": "The blank only adds HfO₂ to HfO₂, which should shift nothing, yet its vacuum step lies 0.41 ± 0.05 V from that of the stack with no layer, for an unknown cause. So the zero of these shifts is unsure by about that much, and those from the blank were mostly more negative than the measured ones.", "threshold_shift_of_all_cells_V": {"mean": -1.019, "standard_error": 0.088, "cells": 117, "mean_from_the_stack_with_no_layer": -0.579}, "left_out_of_the_mean_because": "the gap was under 0.2 eV", "r2SCAN": {"vacuum_step_hafnia_less_silica_eV": -0.576, "slab_gap_eV": 0.041, "highest_filled_state_shares": {"Si": 0.01, "O": 0.51, "Hf": 0.01, "Ag": 0.45, "Y": 0.02}, "lowest_empty_state_shares": {"Si": 0.03, "O": 0.49, "Hf": 0.01, "Ag": 0.47, "Y": 0.01}, "threshold_shift_V": -1.674, "largest_force_left_eV_per_angstrom": 0.641, "dopants": {"Ag": {"effective_coordination_number": 3.28, "oxygen_bond_angstrom": 2.254, "share_of_its_oxygens_on_Si": 0.79, "share_of_its_oxygens_on_Hf": 0.26}, "Y": {"effective_coordination_number": 5.2, "oxygen_bond_angstrom": 2.269, "share_of_its_oxygens_on_Si": 0.35, "share_of_its_oxygens_on_Hf": 0.71}}, "Si_O_Si_bridges": 40, "oxygens_on_one_Si": 15, "O_O_bonds": 0}, "structure_from_the_learned_potentials": {"cell_angstrom": [10.5, 10.5, 30.0], "elements": "Si O O O O Si Si O O O Si O Si O O Si Si O Si Si O O O O O O O Si O O Si O O O O O O O Si O Si Si O O Si O Si O O O O Si O O O O Si O O O Si O O Si O O Si O O Si Si Si O Hf Hf O O O O O O O O Hf O Hf O O O O O Hf O Hf O Hf O O O O O Hf Hf O O Hf Hf O O O O O Hf Hf O O O O Hf Hf O O O O Hf Hf O O O O Hf Hf O O Hf Hf O Hf Hf O O O Hf O Ag O O O O Y O Ag O Y O Y O O Ag Ag Y Y O O Y Ag O Ag", "tags": "000001011011011100101010101100101100001101100101011011011110000110100100221222121111112221212121122121112212111222111122122112111222222112212211111111111111111111111111", "positions_angstrom": [[2.89, 8.423, 5.833], [7.888, 6.806, 6.182], [8.286, 2.009, 7.16], [9.665, 8.575, 5.685], [4.387, 8.602, 5.258], [6.242, 3.729, 14.205], [6.776, 9.222, 8.715], [4.116, 3.102, 9.957], [10.238, 3.879, 12.364], [8.072, 8.752, 7.851], [0.809, 8.758, 17.494], [0.203, 5.29, 10.221], [1.938, 3.24, 6.9], [7.354, 10.436, 9.636], [8.716, 5.849, 13.088], [9.165, 5.716, 9.973], [1.843, 8.073, 8.375], [3.144, 2.26, 6.421], [8.48, 7.314, 12.351], [1.388, 6.0, 6.375], [6.418, 2.079, 10.531], [4.971, 0.527, 5.668], [1.426, 8.819, 13.232], [1.742, 9.541, 5.476], [8.235, 4.651, 10.822], [8.966, 5.626, 8.37], [9.001, 7.155, 10.754], [8.671, 4.392, 12.395], [0.643, 9.047, 7.833], [0.4, 2.81, 6.596], [0.121, 1.165, 10.281], [2.182, 4.626, 6.138], [5.055, 6.186, 10.859], [7.643, 3.434, 13.219], [7.006, 9.18, 5.423], [5.868, 2.868, 6.113], [1.496, 6.551, 7.907], [10.315, 5.756, 6.078], [1.242, 10.397, 12.833], [6.163, 8.168, 9.742], [8.16, 8.385, 6.257], [7.585, 0.962, 10.897], [7.35, 0.538, 12.415], [10.125, 0.452, 6.206], [8.85, 5.644, 6.746], [2.812, 0.373, 13.105], [0.329, 9.528, 6.296], [0.645, 10.376, 11.185], [4.987, 1.571, 8.172], [1.474, 2.05, 10.489], [1.161, 6.156, 12.596], [9.874, 1.693, 7.177], [9.133, 1.552, 10.841], [4.525, 8.592, 11.91], [2.157, 7.042, 5.398], [6.91, 7.614, 12.223], [5.636, 7.658, 11.214], [2.286, 4.301, 11.166], [1.467, 10.194, 17.134], [5.635, 9.435, 7.588], [4.702, 1.822, 6.579], [6.578, 3.609, 8.474], [3.113, 8.473, 7.45], [0.849, 4.915, 11.681], [4.407, 4.764, 16.592], [1.97, 3.516, 8.485], [2.483, 3.202, 9.985], [10.328, 1.296, 8.662], [8.047, 4.34, 6.282], [5.539, 2.622, 9.303], [7.188, 3.207, 7.004], [5.518, 9.542, 5.975], [3.439, 2.176, 22.914], [10.438, 0.706, 24.307], [3.892, 0.299, 20.791], [6.934, 2.175, 22.919], [5.184, 4.663, 24.684], [5.19, 7.104, 24.735], [3.37, 9.979, 19.156], [5.19, 9.912, 24.68], [9.525, 3.1, 15.357], [5.434, 8.272, 14.974], [7.349, 6.881, 19.944], [10.317, 3.804, 16.948], [4.452, 7.147, 17.612], [5.396, 3.103, 17.225], [10.436, 4.703, 22.727], [10.433, 7.427, 22.922], [10.444, 9.954, 22.723], [9.278, 2.194, 18.16], [1.691, 9.91, 24.678], [2.346, 1.179, 18.217], [3.436, 4.704, 22.728], [3.454, 4.13, 20.465], [10.436, 2.178, 22.921], [7.051, 9.337, 20.412], [0.939, 0.94, 19.963], [3.437, 7.424, 22.924], [8.684, 4.663, 24.683], [8.339, 3.426, 20.952], [6.941, 7.423, 22.916], [6.909, 2.21, 20.093], [5.625, 6.611, 16.008], [3.539, 2.094, 19.759], [1.691, 1.851, 24.73], [3.439, 0.705, 24.305], [2.719, 5.989, 16.987], [8.683, 7.107, 24.742], [5.799, 0.629, 20.653], [3.825, 1.881, 16.97], [8.306, 0.63, 20.12], [3.443, 9.949, 22.724], [6.937, 5.957, 24.311], [8.685, 3.293, 23.209], [4.748, 5.863, 20.663], [7.436, 9.211, 18.491], [5.079, 8.766, 21.009], [1.008, 5.264, 16.148], [6.936, 0.708, 24.31], [8.686, 8.543, 23.207], [4.996, 2.968, 13.494], [1.684, 4.659, 24.683], [8.691, 9.916, 24.675], [8.824, 8.737, 21.142], [8.228, 0.517, 17.823], [1.686, 8.54, 23.207], [6.546, 1.553, 18.15], [9.628, 4.974, 18.44], [1.676, 8.711, 21.065], [5.184, 1.856, 24.737], [5.186, 3.295, 23.209], [5.19, 8.541, 23.208], [1.68, 7.102, 24.736], [6.937, 9.953, 22.726], [10.432, 5.955, 24.312], [6.582, 5.232, 20.598], [1.686, 3.543, 21.13], [1.688, 3.293, 23.207], [3.434, 5.955, 24.314], [1.282, 2.869, 17.997], [8.685, 1.856, 24.736], [6.938, 4.701, 22.728], [0.079, 9.764, 20.59], [2.817, 5.3, 19.008], [3.221, 6.711, 9.946], [10.346, 8.038, 16.408], [6.541, 2.95, 15.611], [5.364, 3.334, 21.158], [2.747, 7.126, 15.23], [8.739, 7.068, 18.21], [6.302, 3.987, 18.943], [3.31, 1.606, 14.87], [10.21, 9.016, 18.727], [3.64, 8.696, 13.887], [0.196, 0.767, 13.629], [0.539, 7.098, 14.494], [8.295, 0.226, 15.909], [1.856, 7.629, 18.044], [4.663, 4.644, 12.211], [7.633, 8.805, 14.922], [3.62, 7.604, 19.571], [10.36, 3.027, 19.935], [6.022, 5.303, 14.413], [7.419, 6.653, 16.664], [8.793, 1.459, 14.225], [5.073, 0.746, 12.583], [9.277, 8.264, 13.334], [1.235, 8.144, 10.831]]}, "structure_after_r2SCAN": {"cell_angstrom": [10.5, 10.5, 30.0], "elements": "Si O O O O Si Si O O O Si O Si O O Si Si O Si Si O O O O O O O Si O O Si O O O O O O O Si O Si Si O O Si O Si O O O O Si O O O O Si O O O Si O O Si O O Si O O Si Si Si O Hf Hf O O O O O O O O Hf O Hf O O O O O Hf O Hf O Hf O O O O O Hf Hf O O Hf Hf O O O O O Hf Hf O O O O Hf Hf O O O O Hf Hf O O O O Hf Hf O O Hf Hf O Hf Hf O O O Hf O Ag O O O O Y O Ag O Y O Y O O Ag Ag Y Y O O Y Ag O Ag", "tags": "000001011011011100101010101100101100001101100101011011011110000110100100221222121111112221212121122121112212111222111122122112111222222112212211111111111111111111111111", "positions_angstrom": [[2.89, 8.423, 5.833], [7.888, 6.806, 6.182], [8.286, 2.009, 7.16], [9.665, 8.575, 5.685], [4.387, 8.602, 5.258], [6.155, 3.709, 13.898], [6.776, 9.222, 8.715], [4.141, 3.186, 9.945], [10.233, 3.919, 12.33], [8.072, 8.752, 7.851], [0.587, 8.933, 17.146], [0.193, 5.262, 10.181], [1.938, 3.24, 6.9], [7.369, 10.407, 9.666], [8.595, 5.879, 13.025], [9.151, 5.663, 9.939], [1.843, 8.073, 8.375], [3.144, 2.26, 6.421], [8.475, 7.349, 12.294], [1.388, 6.0, 6.375], [6.413, 2.084, 10.492], [4.971, 0.527, 5.668], [1.516, 8.951, 13.183], [1.742, 9.541, 5.476], [8.225, 4.615, 10.777], [8.966, 5.626, 8.37], [8.883, 7.115, 10.673], [8.668, 4.41, 12.351], [0.643, 9.047, 7.833], [0.4, 2.81, 6.596], [0.132, 1.233, 10.258], [2.182, 4.626, 6.138], [4.542, 6.99, 11.624], [7.571, 3.427, 13.026], [7.006, 9.18, 5.423], [5.868, 2.868, 6.113], [1.496, 6.551, 7.907], [10.315, 5.756, 6.078], [1.291, 10.485, 12.689], [6.139, 8.173, 9.773], [8.16, 8.385, 6.257], [7.592, 1.01, 10.851], [7.316, 0.607, 12.381], [10.125, 0.452, 6.206], [8.85, 5.644, 6.746], [2.858, 0.521, 12.871], [0.329, 9.528, 6.296], [0.675, 10.425, 11.088], [4.987, 1.571, 8.172], [1.46, 2.141, 10.505], [1.122, 6.206, 12.497], [9.874, 1.693, 7.177], [9.137, 1.589, 10.848], [4.827, 9.435, 11.829], [2.157, 7.042, 5.398], [6.959, 7.861, 12.268], [5.676, 8.139, 11.349], [2.322, 4.349, 11.178], [1.229, 10.368, 16.762], [5.635, 9.435, 7.588], [4.702, 1.822, 6.579], [6.578, 3.609, 8.474], [3.113, 8.473, 7.45], [0.855, 4.931, 11.636], [4.268, 4.83, 16.305], [1.97, 3.516, 8.485], [2.503, 3.261, 9.978], [10.328, 1.296, 8.662], [8.047, 4.34, 6.282], [5.529, 2.636, 9.279], [7.188, 3.207, 7.004], [5.518, 9.542, 5.975], [3.212, 2.307, 22.535], [10.212, 0.837, 23.928], [3.697, 0.429, 20.444], [6.708, 2.307, 22.539], [4.957, 4.794, 24.304], [4.963, 7.236, 24.355], [3.119, 10.123, 18.821], [4.964, 10.044, 24.301], [9.393, 3.284, 15.045], [5.485, 8.346, 14.769], [7.123, 7.001, 19.607], [10.143, 3.998, 16.661], [4.315, 7.226, 17.353], [5.232, 3.127, 16.932], [10.209, 4.835, 22.348], [10.206, 7.558, 22.542], [10.217, 10.086, 22.343], [9.127, 2.385, 17.814], [1.464, 10.041, 24.299], [2.083, 1.321, 17.937], [3.209, 4.836, 22.349], [3.246, 4.261, 20.145], [10.21, 2.31, 22.541], [6.824, 9.458, 20.07], [0.698, 1.108, 19.571], [3.21, 7.556, 22.545], [8.458, 4.794, 24.303], [8.113, 3.576, 20.594], [6.714, 7.554, 22.536], [6.707, 2.336, 19.772], [5.443, 6.656, 15.783], [3.333, 2.226, 19.424], [1.464, 1.983, 24.351], [3.213, 0.837, 23.926], [2.59, 6.046, 16.759], [8.456, 7.239, 24.362], [5.6, 0.748, 20.261], [3.647, 1.95, 16.697], [8.14, 0.757, 19.788], [3.216, 10.081, 22.344], [6.71, 6.088, 23.932], [8.458, 3.424, 22.83], [4.534, 5.996, 20.307], [7.247, 9.345, 18.159], [4.842, 8.903, 20.631], [0.861, 5.469, 15.855], [6.709, 0.839, 23.93], [8.46, 8.674, 22.827], [4.941, 3.033, 13.022], [1.458, 4.791, 24.303], [8.464, 10.047, 24.295], [8.616, 8.845, 20.745], [8.15, 0.645, 17.577], [1.459, 8.672, 22.827], [6.43, 1.655, 17.816], [9.494, 5.149, 18.195], [1.434, 8.851, 20.667], [4.958, 1.988, 24.358], [4.959, 3.427, 22.83], [4.963, 8.672, 22.828], [1.454, 7.233, 24.357], [6.711, 10.084, 22.346], [10.205, 6.087, 23.933], [6.355, 5.352, 20.254], [1.475, 3.681, 20.757], [1.461, 3.425, 22.828], [3.207, 6.086, 23.935], [1.142, 3.069, 17.609], [8.458, 1.987, 24.357], [6.711, 4.832, 22.348], [-0.162, 9.942, 20.257], [2.569, 5.472, 18.718], [3.03, 7.767, 10.363], [10.098, 8.197, 16.078], [6.346, 2.935, 15.294], [5.151, 3.464, 20.782], [2.85, 7.167, 14.965], [8.581, 7.199, 18.019], [6.091, 4.086, 18.586], [3.143, 1.452, 14.744], [9.985, 9.209, 18.361], [3.671, 8.807, 13.755], [0.275, 0.874, 13.501], [0.596, 7.209, 14.325], [8.258, 0.261, 15.654], [1.665, 7.804, 17.634], [4.412, 5.021, 12.272], [7.774, 8.657, 15.202], [3.343, 7.763, 19.308], [10.14, 3.268, 19.633], [5.846, 5.285, 14.065], [7.268, 6.634, 16.415], [8.84, 1.513, 14.043], [5.102, 0.932, 12.489], [9.436, 8.296, 13.094], [0.509, 8.117, 10.724]]}, "run_times": ["melt and quench of 2 cells with the learned potential PET-MAD, 64 runs (168 atoms): 2,908 to 5,626 s each on 4 vCPUs (AMD EPYC, Intel Xeon).", "r²SCAN relaxation, 120 runs (168 atoms): 112 to 866 s each on 16 vCPUs (AMD EPYC, Intel Xeon).", "HSE06 single point, 4 runs (168 atoms): 666 to 1,757 s each on 16 vCPUs (AMD EPYC, Intel Xeon)."]}